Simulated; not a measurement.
{"formula": "NaGeVSe3", "space_group": "P2_1/m", "property": "orbital make-up of the electronic states", "method": {"name": "r²SCAN+rVV10, with Löwdin's projections of the states", "program": "our DFT code", "known_error": "In our tests on 61 crystals, our DFT code and VASP agreed within 0.05 eV on a centre and 1 point on a share nine times in ten, but another choice of orbitals often changes a share by 10 to 60% of itself, and typically moves a centre by 0.1 eV, or by 0.3 for an early metal's d and 0.7 for a metal's p."}, "notes": ["Our DFT code projects the states on free atoms' orbitals, made orthogonal by Löwdin's method, and our own script averages over energy, so counts and shares are approximate.", "A shell's centre is the mean energy of the middle 80% of its filled states, over all its element's atoms, and its marks are the means around their 10% and 90% points. Its count includes its share of the bonds, so a formally empty shell has one too.", "Energies are from the valence-band top, and states are counted down to −17 eV. A shell may have gaps between its marks, so its centre is a mean and needn't be a level. Weight in a distant band can pull a mark far out, and the centre too.", "The shares of the highest filled and the lowest empty state are means over any states that are degenerate with them. Those within 0.3 eV can differ, since a flatter band nearby can outweigh that state.", "The rest of the states lies in shells that aren't named, such as most elements' outer s, or in no orbital, as between the atoms. Most metals' empty p shells aren't projected on, so their neighbours' counts and shares take in part of that weight.", "These states are calculated without spin–orbit coupling, which would split Se 4p.", "The remaining notes are on the crystal's structure and ground state.", "r²SCAN+rVV10 can choose the wrong magnetic order, or give one to a crystal that really has none."], "caution": "The crystal's structure or ground state is in some doubt; see the notes after the results.", "values": {"filled_shells": {"Ge 4s": {"electrons_per_atom": 1.7, "centre_eV": -7.51, "lower_mark_eV": -12.5, "upper_mark_eV": -1.5}, "Ge 4p": {"electrons_per_atom": 2.2, "centre_eV": null, "lower_mark_eV": null, "upper_mark_eV": -1.2}, "V 3d": {"electrons_per_atom": 3.7, "centre_eV": -2.0, "lower_mark_eV": -4.7, "upper_mark_eV": -0.6}, "Se 4p": {"electrons_per_atom": 4.7, "centre_eV": -3.2, "lower_mark_eV": -5.3, "upper_mark_eV": -1.4}}, "shares_within_0.3_eV_of_the_valence_band_top_percent": {"Se 4p": 43, "V 3d": 21, "Ge 4s": 16, "Ge 4p": 15, "the rest": 4}, "shares_within_0.3_eV_of_the_conduction_band_bottom_percent": {"V 3d": 71, "Se 4p": 25, "Ge 4p": 1, "the rest": 2}, "shares_of_the_highest_filled_state_percent": {"Se 4p": 43, "V 3d": 20, "Ge 4s": 18, "Ge 4p": 16, "the rest": 3}, "shares_of_the_lowest_empty_state_percent": {"V 3d": 61, "Se 4p": 30, "Ge 4p": 2, "the rest": 7}, "other_spins_edge_below_the_valence_band_top_eV": 0.08, "other_spins_edge_above_the_conduction_band_bottom_eV": 0.76, "top_and_bottom_have_opposite_spins": false}, "structure": {"cell": {"a": 7.017, "b": 3.779, "c": 10.557, "beta": 102.7}, "sites": [["Na", "2e", 0.0565, 0.25, 0.1814], ["Ge", "2e", 0.3846, 0.25, 0.5578], ["V", "2e", 0.5399, 0.25, 0.1297], ["Se", "2e", 0.2581, 0.25, 0.942], ["Se", "2e", 0.6298, 0.25, 0.7646], ["Se", "2e", 0.7955, 0.25, 0.3592]], "relaxed_in": "r²SCAN+rVV10", "starting_structure": "a calculated one from the Open Quantum Materials Database"}, "ground_state": {"method": "r²SCAN+rVV10", "program": "our DFT code", "energy_above_hull_meV_per_atom": 35, "magnetic_order": "ferromagnetic", "kind_of_order_is_decided_in_this_method": false}, "notes_on_the_results": {"notes": ["Part of Ge 4p lies far down, among the s bands, which pull its lower mark down to −12.6 eV, and can pull its centre too, which comes out at −4.43 eV, so neither is given as a value.", "The remaining notes are on the crystal's structure and ground state.", "The magnetic order is undecided, since the lowest states are too close to rank with confidence.", "Calculated moments can open a gap as narrow as this crystal's in one that is really a metal, as r²SCAN's do in TaSe₂, though a real gap may also be wider."]}, "run_times": {"this_property": ["Our DFT code, r²SCAN+rVV10 single point with density of states (12 atoms, 120 k-points, 720-point k-mesh for the density of states, spin-polarised): 2.0 min on 16 vCPUs (Intel Xeon)."]}}